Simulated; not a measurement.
{"formula": "Sc(SeO3)(OH)", "space_group": "P-1", "property": "refractive index and optical absorption", "method": {"name": "r²SCAN by independent particles, moved to HSE06's gap, without excitons, local fields, phonons or spin–orbit coupling", "program": "dft", "known_error": "In our tests on 54 crystals with direct gaps over 1.2 eV, it missed the refractive index measured below the gap by 3% on average, while Abbe numbers were about a quarter too high, and absorption near the edge was often only half the measured."}, "notes": ["The remaining notes are on the crystal's structure and ground state.", "The gap in r²SCAN is typically 20 to 30% too narrow, by our tests."], "values": {"refractive_index_at_long_wavelengths": 1.82, "electronic_permittivity": 3.31, "refractive_index_at_589_nm": 1.85, "refractive_index_at_589_nm_by_polarisation": {"at 23° from b": 1.82, "at 22° from c": 1.82, "at 3° from a": 1.9}, "birefringence_at_long_wavelengths": 0.081, "birefringence_at_589_nm": 0.087, "abbe_number": 39, "onset_of_direct_absorption_at_1_per_μm_eV": 5.79, "onset_above_band_gap_eV": 0.1, "onset_of_direct_absorption_at_10_per_μm_eV": 5.92, "direct_absorption_at_589_nm_per_μm": 0, "efficiency_of_an_ideal_solar_cell_0.5_μm_thick_by_direct_absorption_percent": 0.0}, "structure": {"cell": {"a": 5.682, "b": 7.932, "c": 8.065, "alpha": 88.14, "beta": 79.24, "gamma": 82.07}, "sites": [["Sc", "2i", 0.0961, 0.0185, 0.1878], ["Sc", "2i", 0.3124, 0.6858, 0.4821], ["H", "2i", 0.1499, 0.2277, 0.4013], ["H", "2i", 0.4889, 0.0905, 0.7145], ["Se", "2i", 0.0967, 0.3687, 0.7667], ["Se", "2i", 0.44, 0.7312, 0.876], ["O", "2i", 0.0006, 0.2024, 0.3715], ["O", "2i", 0.1451, 0.5596, 0.3203], ["O", "2i", 0.1433, 0.1595, 0.7164], ["O", "2i", 0.175, 0.8662, 0.9562], ["O", "2i", 0.3306, 0.4426, 0.6234], ["O", "2i", 0.3499, 0.8758, 0.3046], ["O", "2i", 0.348, 0.1716, 0.0624], ["O", "2i", 0.4717, 0.7825, 0.6688]], "relaxed_in": "r²SCAN", "starting_structure": "a guess, made by putting other elements into another crystal's structure, and relaxing or resizing it with learned potentials"}, "ground_state": {"method": "r²SCAN", "program": "dft", "energy_above_hull_meV_per_atom": 0, "magnetic_order": "none"}, "notes_on_the_results": {"notes": ["Every transition is moved up by 1.17 eV, which makes the least direct gap 5.69 eV, as in HSE06. That is also its band gap.", "The transition across r²SCAN's least direct gap, at Γ, is weak: its Kane energy 2|p|²/m is 0.16 eV, as a mean over polarisations. The first transition at that point whose mean Kane energy is 1 eV or more lies 1.09 eV higher.", "Some polarisation reaches 1 per μm at 5.72 eV, and at 5.92 eV all of them do, a spread of 0.20 eV. The first polarisation lies at 16° from a and the last at 25° from c, 74° apart.", "Up to 13 eV, the mean ε₂, smoothed by 0.1 eV, has peaks of 4.6 at 7.8 eV and 3.6 at 11.3 eV.", "The onsets share the error of HSE06's gap. In our tests on crystals other than halides to which it gave 4 to 6 eV, HSE06 missed 14 measured band gaps by 0.4 eV on average, nearly always too narrow, and 28 edges of absorption by as much, either way."]}, "run_times": {"this_property": ["HSE06 single point with band energies (28 atoms, 18 k-points, bands at 6 k-points): 42 s on 16 vCPUs (Intel Xeon).", "r²SCAN single point with independent-particle optics (28 atoms, 60 k-points, 203 bands, k·p interpolation between the k-points): 41 s on 16 vCPUs (Intel Xeon).", "r²SCAN single point with independent-particle optics (28 atoms, 60 k-points, 1 k-point for the optics, 71 empty bands): 27 s on 16 vCPUs (Intel Xeon).", "Together these used 29 vCPU-minutes."]}}